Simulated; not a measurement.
{"formula": "La2ZnVO6", "space_group": "P2_1/c", "property": "refractive index and optical absorption", "method": {"name": "r²SCAN+U by independent particles, moved to HSE06's gap, without excitons, local fields, phonons or spin–orbit coupling", "program": "dft", "known_error": "We have no test on magnets, and in our tests on 54 other crystals with direct gaps over 1.2 eV, it missed the refractive index measured below the gap by 3% on average."}, "notes": ["The onsets share the error of HSE06's gap. In our tests on seven magnetic oxides of Ti or V, HSE06's gap was 0.9 to 2.2 eV wider than the measured one.", "The remaining notes are on the crystal's structure and ground state.", "r²SCAN+U can choose the wrong magnetic order, or give one to a crystal that really has none.", "A U can give moments to a compound with one d electron that really has none, as it does the metal SrVO₃, and VO₂, whose ions really pair."], "caution": "Some of these results are doubtful; see the notes after them.", "values": {"refractive_index_at_long_wavelengths": 2.17, "electronic_permittivity": 4.73, "refractive_index_at_589_nm": 2.23, "refractive_index_at_589_nm_by_polarisation": {"at 7° from b": 2.19, "at 13° from a": 2.2, "at 24° from c": 2.3}, "birefringence_at_long_wavelengths": 0.09, "birefringence_at_589_nm": 0.104, "abbe_number": 27, "onset_of_direct_absorption_at_1_per_μm_eV": 3.07, "onset_above_band_gap_eV": 0.18, "onset_of_direct_absorption_at_10_per_μm_eV": 4.38, "direct_absorption_at_589_nm_per_μm": 0, "efficiency_of_an_ideal_solar_cell_0.5_μm_thick_by_direct_absorption_percent": 1.6}, "structure": {"cell": {"a": 5.573, "b": 5.636, "c": 9.528, "beta": 125.62}, "sites": [["La", "4e", 0.2385, 0.0376, 0.7495], ["Zn", "2a", 0, 0, 0], ["V", "2d", 0.5, 0, 0.5], ["O", "4e", 0.1792, 0.2063, 0.4587], ["O", "4e", 0.2502, 0.7199, 0.4561], ["O", "4e", 0.342, 0.015, 0.2651]], "relaxed_in": "r²SCAN+U (U = 1 eV on V)", "starting_structure": "a calculated one from the Alexandria database"}, "ground_state": {"method": "r²SCAN+U", "program": "dft", "energy_above_hull_meV_per_atom": 1, "magnetic_order": "antiferromagnetic"}, "notes_on_the_results": {"notes": ["Every transition is moved up by 1.60 eV, which makes the least direct gap 2.90 eV, as in HSE06. That is also its band gap, to within 0.02 eV.", "The transition across r²SCAN+U's least direct gap is forbidden or nearly so: its Kane energy 2|p|²/m is under 0.01 eV. No transition at that point up to 3.0 eV higher has a mean Kane energy of 1 eV.", "Some polarisation reaches 1 per μm at 3.04 eV, but from 3.21 to 3.70 eV none does, and only at 4.26 eV do they all. The first polarisation lies at 63° from a and the last nearly perpendicular to the ac plane, 64° apart. In between, the strongest absorption falls back to 0.00 per μm, at 3.44 eV.", "Up to 10 eV, the mean ε₂, smoothed by 0.1 eV, has a peak of 6.4 at 7.5 eV.", "Sunlight (AM1.5G) offers 2.5 mA/cm² above the band gap of 2.89 eV, of which a film 500 nm thick on a mirror, with no reflection at its front, absorbs 0.7. With only the radiative loss of a perfect absorber with that gap, a film's efficiency would be 1.6%. That is as uncertain as the absorption near the edge.", "The shift exceeds the gap that it corrects, so the strength of the absorption near the edge is uncertain. Where that absorption is strong, the index is uncertain too, even at long wavelengths. In a magnet one shift for all transitions is crude, and those within an ion's own shell, which colour many such crystals, are missing. r²SCAN+U misplaces the f levels of La, so the transitions from or to them are unreliable.", "A weaker band lies below the main absorption, and the onset at 1 per μm may be either's."]}, "run_times": {"this_property": ["HSE06 single point (40 atoms, 16 k-points, spin-polarised): 57 s on 32 vCPUs (AMD EPYC).", "r²SCAN+U single point with independent-particle optics (40 atoms, 96 k-points, 391 bands, k·p interpolation between the k-points, spin-polarised): 5.2 min on 16 vCPUs (AMD EPYC).", "r²SCAN+U single point with independent-particle optics (40 atoms, 96 k-points, 1 k-point for the optics, 166 empty bands, spin-polarised): 2.8 min on 16 vCPUs (AMD EPYC).", "Together these used 2.6 vCPU-hours."]}}